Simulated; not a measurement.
{"step": "CH3CH(C)CH3* → CH3C(C)CH3* + H*", "face": "NiAl(110)", "about": "Part of a network of reactions for the thermal atomic layer deposition of NiAl on itself. The slab was cut from the crystal at rev-vdW-DF2's lattice (a = 2.881 Å), and is 6.2 Å thick, with its lowest 50% of atoms held and Al and Ni outermost. In rev-vdW-DF2 it had the lowest surface energy of 8 endings of 5 low-index faces that aren't polar, each in its smallest cell, at chemical potentials midway between those of the film's equilibria with its two neighbouring solids. In rev-vdW-DF2's tests of this slab with Cl, CO and an adatom, a finer k-mesh than the energies' moved an energy of adsorption by up to 0.02 eV (1.2%), a wider cell (where the site was the same) by 0.01 eV (1.1%), and more held layers by 0.04 eV (2.9%), where the percentages are of those energies' mean size.", "method": "Plane-wave PAW DFT in our DFT code. rev-vdW-DF2 made the structures and vibrations, from starts that learned potentials proposed, and r²SCAN+rVV10, optB88-vdW and RPBE are single points on those structures. optB88-vdW is close kin to rev-vdW-DF2, so their agreement shows little, and RPBE has no dispersion, so it binds large fragments too weakly. A star marks what is adsorbed. Each fragment is alone in its cell on a clean face, where a film that grows is crowded and rough. Energies are electronic, with no zero-point energy unless they say so. The slab is Al32Ni32, with its lowest 32 atoms held, in a cell of 0.94 nm² by 22.5 Å, with a dipole correction. Its k-mesh is 2×2 shifted for structures and 3×3 for energies, which are extrapolated from a Gaussian smearing of 0.2 eV. Each energy had a search for lower electronic states. rev-vdW-DF2's also tested for a magnet, and the other methods have spin only where it found one. Wavenumbers are with the slab held still, so by the reduced mass the stretch of a bond to one of its atoms is too low, by up to about half where that atom is much the lighter. Reactants and products are each at their lowest found, and apart, from runs that aren't among those timed here. Atoms count as bonded within 1.22 times the sum of their covalent radii plus 0.1 Å, and hollows of different stacking aren't told apart.", "search": "The learned potential PET-MAD began 18 scans and 40 guesses with the bonds half made, and refined the lowest, which it also tried at 24 other places. Another learned potential climbed from 32 copies of the lowest tops. DFT tried 1 of the lowest paths, and a lower one may exist. Moves between sites and conformers are taken to be faster than the step. One calculator jumped between all these structures, which is the likely cause of any warning on its trajectory's energy.", "known_errors": ["Against 15 barriers of small molecules on Ru, Rh, Ir and NiAl, derived from measurements (three are those of functionals that match molecular beams, one of them RPBE), the mean absolute error was 0.41 eV (46% of the mean size) in rev-vdW-DF2, 0.50 (55%) in r²SCAN+rVV10, 0.35 (39%) in optB88-vdW and 0.16 (18%) in RPBE. On average rev-vdW-DF2 put the 7 from the gas 0.56 eV (77%) too low, the 5 splittings on the surface 0.29 eV (31%) too low and the 3 recombinations 0.28 eV (22%) too high. In rev-vdW-DF2, 29 differences between them of over 0.2 eV (0.87 on average) were 58% off, and 86% had the right sign. So rev-vdW-DF2 missed our pass mark (0.2 eV and 25%, with differences under 50% off and 85% right in sign). RPBE met it. Trends between faces are barely tested. No measured case had a halogen, a precursor or a large ligand, or was on Mo or a silicide.", "A random 162 steps were searched again on PET-MAD alone, about three times as hard and from another seed. In rev-vdW-DF2 its top was over 0.1 eV lower (about 14% of a typical barrier) in 24, and that much higher in 11. Only 10 of the lower ones were converged saddles that lead to the products, and those were at most 0.5 eV lower.", "As a test of the program alone, VASP made r²SCAN+rVV10 single points on the same structures for 1099 steps of smaller fragments without spin. Its barriers differed from our DFT code's by a mean 0.004 eV (0.6% of their mean size), and by at most 0.03."], "outcome": "The top is a saddle that was converged on DFT's forces, with a negative curvature along its mode. DFT relaxations from its two sides gave the structures before and after it. Those could stop at 0.05 eV/Å, so either may be a shelf and no true minimum.", "top_above_the_reactants_eV": {"rev-vdW-DF2": 0.77, "r²SCAN+rVV10": 0.7, "optB88-vdW": 0.85, "RPBE": 0.9, "range": "0.20 eV, 25% of their mean size (0.15 eV without RPBE)"}, "reaction_energy_eV": {"rev-vdW-DF2": 0.14, "r²SCAN+rVV10": 0.04, "optB88-vdW": 0.21, "RPBE": 0.18, "range": "0.17 eV, 119% of their mean size (0.17 eV without RPBE)", "signs": "agree"}, "rates": {"about": "By transition-state theory, at kT/h over the highest in free energy of the top and the two sides, with no tunnelling, diffusion or count of equivalent paths. Where two fragments meet, a constant is per site, and is to be multiplied by both coverages. The adsorbate's atoms vibrate harmonically on a rigid slab, with imaginary modes and those under 50 cm⁻¹ raised to that, which understates the entropy of what is loosely bound.", "°C": [200, 300, 400], "forward": {"rev-vdW-DF2_zero_point_change_to_the_top_eV": -0.17, "rev-vdW-DF2_prefactor_over_the_top_at_300_°C_per_s": "7.9e+12", "log10_rate_constant_per_s": {"rev-vdW-DF2": [6.4, 7.6, 8.5], "r²SCAN+rVV10": [7.1, 8.2, 9.0], "optB88-vdW": [5.5, 6.9, 7.9], "RPBE": [5.0, 6.4, 7.5], "range": [2.1, 1.8, 1.5], "range_without_RPBE": [1.6, 1.3, 1.1]}}, "backward": {"rev-vdW-DF2_zero_point_change_to_the_top_eV": 0.01, "rev-vdW-DF2_prefactor_over_the_top_at_300_°C_per_s": "4.4e+11", "log10_rate_constant_per_s": {"rev-vdW-DF2": [4.9, 6.1, 6.9], "r²SCAN+rVV10": [4.4, 5.7, 6.6], "optB88-vdW": [4.7, 5.9, 6.8], "RPBE": [3.8, 5.2, 6.1], "range": [1.1, 0.9, 0.8], "range_without_RPBE": [0.5, 0.4, 0.3]}}}, "in_rev-vdW-DF2": {"apart": {"CH3CH(C)CH3*": "C to 2 Al and 2 Ni", "CH3C(C)CH3*": "C to 2 Al and 2 Ni", "H*": "H to 1 Al and 2 Ni"}, "along_the_path": {"before": {"eV_against_the_top_on_the_structures_mesh": -0.79, "parting_C2–H3_Å": 1.11, "bonded": "C to 2 Al and 2 Ni"}, "top": {"eV_against_the_top_on_the_structures_mesh": 0.0, "parting_C2–H3_Å": 1.68, "bonded": "C to 2 Al and 2 Ni; C to 1 Ni; H to 1 Ni"}, "after": {"eV_against_the_top_on_the_structures_mesh": -0.61, "parting_C2–H3_Å": 2.83, "bonded": "C to 2 Al and 2 Ni; C to 1 Ni; H to 2 Ni"}}, "at_the_top": {"bonds_to_the_slab_Å": {"C1–Ni(s)": [1.92, 1.96], "C1–Al(s)": [2.17, 2.17], "C2–Ni(s)": [2.25], "H3–Ni(s)": [1.53]}, "own_bonds_Å": {"C1–C2": 1.44, "C2–C4": 1.52, "C2–C8": 1.52}, "bader_charge_e": -1.32, "bader_charges_e": {"C1": -1.28, "C2": -0.02, "C4": 0.01, "C8": 0.01}, "work_function_eV": {"clean": 4.89, "with_it": 4.13}, "d_band_centre_of_the_bonded_atoms_when_clean_eV": -1.53, "largest_move_of_a_slab_atom_Å": 0.44, "wavenumbers_cm-1": "839i 84 109 116 178 215 236 247 409 449 464 520 541 814 910 964 1021 1043 1146 1275 1345 1364 1404 1422 1425 1443 1793 2907 2909 2967 2968 2993 2996", "structure_Å": "C1 0.00 0.00 0.91; C2 -0.46 -0.65 2.11; H3 -1.35 -1.94 1.50; C4 -1.54 -0.02 2.96; H5 -1.08 0.73 3.62; H6 -2.32 0.48 2.37; H7 -2.04 -0.77 3.60; C8 0.51 -1.46 2.96; H9 1.25 -2.02 2.36; H10 -0.02 -2.18 3.60; H11 1.06 -0.76 3.61; Al(s) -1.57 1.17 -0.02; Al(s) 1.64 -1.09 -0.02; Ni(s) 1.00 1.41 0.06; Ni(s) -1.03 -1.46 0.09"}}, "run_times": ["a search for a fragment's poses with the learned potential PET-MAD (75 atoms): 468 s on 16 vCPUs (AMD EPYC).", "a search for a step's saddles with the learned potential PET-MAD (75 atoms): 1,170 s on 16 vCPUs (AMD EPYC).", "rev-vdW-DF2 search for a saddle and its ends in our DFT code, with the learned potential PET-MAD choosing the steps (75 atoms): 379 s on 16 vCPUs (AMD EPYC).", "rev-vdW-DF2 relaxation of a slab in our DFT code (64 atoms): 23 s on 16 vCPUs (AMD EPYC).", "rev-vdW-DF2 single point on a slab in our DFT code, with a search for lower electronic states, 3 runs (64 to 75 atoms): 11 to 261 s each on 16 vCPUs (AMD EPYC).", "r²SCAN+rVV10 single point on a slab in our DFT code, with a search for lower electronic states, 2 runs (64 to 75 atoms): 71 to 135 s each on 16 vCPUs (AMD EPYC).", "optB88-vdW single point on a slab in our DFT code, with a search for lower electronic states, 2 runs (64 to 75 atoms): 18 to 45 s each on 16 vCPUs (AMD EPYC).", "RPBE single point on a slab in our DFT code, with a search for lower electronic states, 2 runs (64 to 75 atoms): 17 to 42 s each on 16 vCPUs (AMD EPYC).", "searches for saddles and their ends with a learned potential, and not DFT (75 atoms): 12 s on one shared H100.", "rev-vdW-DF2 force constants of an adsorbate by finite differences in our DFT code, 2 runs (75 atoms): 357 to 520 s each on 16 vCPUs (AMD EPYC)."]}